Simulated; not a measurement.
{"series": "on α-cristobalite SiO₂(101) with 4.9 single silanols per nm²: first M(NEtMe)₄ binds at O–H and loses NEtMe as HNEtMe; and in this step the grafted group's NEtMe gives a hydrogen to the central atom and leaves", "what_changes": "the central atom M", "about": "These values are gathered from the members' own records, and the series may have further members that aren't given here. A pair of members is compared in the methods that have both. The methods disagree on it if two put it in opposite orders, each by more than any stated margin, and it's otherwise too close to tell if one is within that margin. Signs are counted likewise. A percentage is null where the mean size is within the margin. Agreement between methods doesn't show that they're right.", "quantities": [{"quantity": "the barrier from the lowest earlier minimum on the surface to the saddle, in eV", "methods_and_checks": [{"for": ["Hf"], "about": "Plane-wave PAW DFT on slabs in the DFT code, with no zero-point terms. A learned potential proposed the structures, r²SCAN+rVV10 converged them, and any other method is a single point on those. This sort of step hasn't been checked against measurements. Where 17 of our saddles' energies from the gas were set against experiments, mostly for small molecules on silicon and metals, r²SCAN+rVV10 was off by 0.38 eV on average (70% of their mean size), and too low in 16. On the same structures the error was 0.30 eV (55%) in rev-vdW-DF2, 0.28 eV (51%) in RPBE. RPBE has no dispersion term, so can put a state that dispersion binds, as it does a large adsorbed molecule, far too high. The methods' agreement is therefore also counted without it."}, {"for": ["V"], "about": "Plane-wave PAW DFT on slabs in the DFT code, with no zero-point terms. A learned potential proposed the structures, r²SCAN+rVV10 converged them, and any other method is a single point on those. This sort of step hasn't been checked against measurements. Where 17 of our saddles' energies from the gas were set against experiments, mostly for small molecules on silicon and metals, r²SCAN+rVV10 was off by 0.38 eV on average (70% of their mean size), and too low in 16. On the same structures the error was 0.30 eV (55%) in rev-vdW-DF2, 0.28 eV (51%) in RPBE. RPBE has no dispersion term, so can put a state that dispersion binds, as it does a large adsorbed molecule, far too high. The methods' agreement is therefore also counted without it. A value “on a cluster” is a hybrid's on the slab, corrected to the named method on a cluster that is cut from it, and so isn't independent of that hybrid's."}], "members": [{"member": "Hf", "note": "Its own record lists a doubt. Its saddle is very loose, or another motion's.", "r²SCAN+rVV10": 1.67, "HSE06-D3(BJ)": 1.77, "rev-vdW-DF2": 1.59, "RPBE": 1.61, "ωB97M-V": 1.68}, {"member": "V", "r²SCAN+rVV10": 1.81, "CCSD(T) on a cluster": 1.94, "HSE06-D3(BJ)": 1.96, "rev-vdW-DF2": 1.7, "RPBE": 1.92, "ωB97M-V": 1.93}], "agreement": {"margin": 0.03, "all methods but RPBE and CCSD(T) on a cluster": {"on_each_member's_sign": {"agree": 2, "disagree": 0}, "on_each_pair's_order": {"agree": 1, "disagree": 0}}, "all methods": {"on_each_member's_sign": {"agree": 2, "disagree": 0}, "on_each_pair's_order": {"agree": 1, "disagree": 0}}, "HSE06-D3(BJ) against r²SCAN+rVV10": {"on_each_member's_sign": {"agree": 2, "disagree": 0}, "on_each_pair's_order": {"agree": 1, "disagree": 0}, "mean_difference": 0.125, "mean_absolute_difference_as_percent_of_the_mean_size": 7.2, "mean_absolute_difference_in_changes_between_members_as_percent_of_their_mean_size": 35.7}, "rev-vdW-DF2 against r²SCAN+rVV10": {"on_each_member's_sign": {"agree": 2, "disagree": 0}, "on_each_pair's_order": {"agree": 1, "disagree": 0}, "mean_difference": -0.095, "mean_absolute_difference_as_percent_of_the_mean_size": 5.5, "mean_absolute_difference_in_changes_between_members_as_percent_of_their_mean_size": 21.4}, "ωB97M-V against r²SCAN+rVV10": {"on_each_member's_sign": {"agree": 2, "disagree": 0}, "on_each_pair's_order": {"agree": 1, "disagree": 0}, "mean_difference": 0.065, "mean_absolute_difference_as_percent_of_the_mean_size": 3.7, "mean_absolute_difference_in_changes_between_members_as_percent_of_their_mean_size": 78.6}, "RPBE against r²SCAN+rVV10": {"on_each_member's_sign": {"agree": 2, "disagree": 0}, "on_each_pair's_order": {"agree": 1, "disagree": 0}, "mean_difference": 0.025, "mean_absolute_difference_as_percent_of_the_mean_size": 4.9, "mean_absolute_difference_in_changes_between_members_as_percent_of_their_mean_size": 121.4}}}, {"quantity": "the largest rise on the whole way from the reactants to the products, any desorption included, in eV", "methods_and_checks": [{"for": ["Hf"], "about": "Plane-wave PAW DFT on slabs in the DFT code, with no zero-point terms. A learned potential proposed the structures, r²SCAN+rVV10 converged them, and any other method is a single point on those. This sort of step hasn't been checked against measurements. Where 17 of our saddles' energies from the gas were set against experiments, mostly for small molecules on silicon and metals, r²SCAN+rVV10 was off by 0.38 eV on average (70% of their mean size), and too low in 16. On the same structures the error was 0.30 eV (55%) in rev-vdW-DF2, 0.28 eV (51%) in RPBE. RPBE has no dispersion term, so can put a state that dispersion binds, as it does a large adsorbed molecule, far too high. The methods' agreement is therefore also counted without it."}, {"for": ["V"], "about": "Plane-wave PAW DFT on slabs in the DFT code, with no zero-point terms. A learned potential proposed the structures, r²SCAN+rVV10 converged them, and any other method is a single point on those. This sort of step hasn't been checked against measurements. Where 17 of our saddles' energies from the gas were set against experiments, mostly for small molecules on silicon and metals, r²SCAN+rVV10 was off by 0.38 eV on average (70% of their mean size), and too low in 16. On the same structures the error was 0.30 eV (55%) in rev-vdW-DF2, 0.28 eV (51%) in RPBE. RPBE has no dispersion term, so can put a state that dispersion binds, as it does a large adsorbed molecule, far too high. The methods' agreement is therefore also counted without it. A value “on a cluster” is a hybrid's on the slab, corrected to the named method on a cluster that is cut from it, and so isn't independent of that hybrid's."}], "members": [{"member": "Hf", "note": "Its own record lists a doubt.", "r²SCAN+rVV10": 2.3, "HSE06-D3(BJ)": 2.24, "rev-vdW-DF2": 2.09, "RPBE": 1.61, "ωB97M-V": 2.24}, {"member": "V", "r²SCAN+rVV10": 2.3, "CCSD(T) on a cluster": 2.31, "HSE06-D3(BJ)": 2.24, "rev-vdW-DF2": 2.12, "RPBE": 1.92, "ωB97M-V": 2.14}], "agreement": {"margin": 0.03, "all methods but RPBE and CCSD(T) on a cluster": {"on_each_member's_sign": {"agree": 2, "disagree": 0}, "on_each_pair's_order": {"agree": 0, "disagree": 0, "too_close_to_tell": 1}}, "all methods": {"on_each_member's_sign": {"agree": 2, "disagree": 0}, "on_each_pair's_order": {"agree": 0, "disagree": 1}}, "HSE06-D3(BJ) against r²SCAN+rVV10": {"on_each_member's_sign": {"agree": 2, "disagree": 0}, "on_each_pair's_order": {"agree": 0, "disagree": 0, "too_close_to_tell": 1}, "mean_difference": -0.06, "mean_absolute_difference_as_percent_of_the_mean_size": 2.6, "mean_absolute_difference_in_changes_between_members_as_percent_of_their_mean_size": null}, "rev-vdW-DF2 against r²SCAN+rVV10": {"on_each_member's_sign": {"agree": 2, "disagree": 0}, "on_each_pair's_order": {"agree": 0, "disagree": 0, "too_close_to_tell": 1}, "mean_difference": -0.195, "mean_absolute_difference_as_percent_of_the_mean_size": 8.5, "mean_absolute_difference_in_changes_between_members_as_percent_of_their_mean_size": null}, "ωB97M-V against r²SCAN+rVV10": {"on_each_member's_sign": {"agree": 2, "disagree": 0}, "on_each_pair's_order": {"agree": 0, "disagree": 0, "too_close_to_tell": 1}, "mean_difference": -0.11, "mean_absolute_difference_as_percent_of_the_mean_size": 4.8, "mean_absolute_difference_in_changes_between_members_as_percent_of_their_mean_size": null}, "RPBE against r²SCAN+rVV10": {"on_each_member's_sign": {"agree": 2, "disagree": 0}, "on_each_pair's_order": {"agree": 0, "disagree": 0, "too_close_to_tell": 1}, "mean_difference": -0.535, "mean_absolute_difference_as_percent_of_the_mean_size": 23.3, "mean_absolute_difference_in_changes_between_members_as_percent_of_their_mean_size": null}}}, {"quantity": "the reaction energy, in eV", "methods_and_checks": [{"for": ["Hf"], "about": "Plane-wave PAW DFT on slabs in the DFT code, with no zero-point terms. A learned potential proposed the structures, r²SCAN+rVV10 converged them, and any other method is a single point on those. This sort of step hasn't been checked against measurements. Where 17 of our saddles' energies from the gas were set against experiments, mostly for small molecules on silicon and metals, r²SCAN+rVV10 was off by 0.38 eV on average (70% of their mean size), and too low in 16. On the same structures the error was 0.30 eV (55%) in rev-vdW-DF2, 0.28 eV (51%) in RPBE. RPBE has no dispersion term, so can put a state that dispersion binds, as it does a large adsorbed molecule, far too high. The methods' agreement is therefore also counted without it."}, {"for": ["V"], "about": "Plane-wave PAW DFT on slabs in the DFT code, with no zero-point terms. A learned potential proposed the structures, r²SCAN+rVV10 converged them, and any other method is a single point on those. This sort of step hasn't been checked against measurements. Where 17 of our saddles' energies from the gas were set against experiments, mostly for small molecules on silicon and metals, r²SCAN+rVV10 was off by 0.38 eV on average (70% of their mean size), and too low in 16. On the same structures the error was 0.30 eV (55%) in rev-vdW-DF2, 0.28 eV (51%) in RPBE. RPBE has no dispersion term, so can put a state that dispersion binds, as it does a large adsorbed molecule, far too high. The methods' agreement is therefore also counted without it. A value “on a cluster” is a hybrid's on the slab, corrected to the named method on a cluster that is cut from it, and so isn't independent of that hybrid's."}], "members": [{"member": "Hf", "note": "Its own record lists a doubt.", "r²SCAN+rVV10": 2.14, "HSE06-D3(BJ)": 2.11, "rev-vdW-DF2": 1.94, "RPBE": 0.96, "ωB97M-V": 2.12}, {"member": "V", "r²SCAN+rVV10": 2.3, "CCSD(T) on a cluster": 2.31, "HSE06-D3(BJ)": 2.24, "rev-vdW-DF2": 2.12, "RPBE": 1.23, "ωB97M-V": 2.14}], "agreement": {"margin": 0.03, "all methods but RPBE and CCSD(T) on a cluster": {"on_each_member's_sign": {"agree": 2, "disagree": 0}, "on_each_pair's_order": {"agree": 0, "disagree": 0, "too_close_to_tell": 1}}, "all methods": {"on_each_member's_sign": {"agree": 2, "disagree": 0}, "on_each_pair's_order": {"agree": 0, "disagree": 0, "too_close_to_tell": 1}}, "HSE06-D3(BJ) against r²SCAN+rVV10": {"on_each_member's_sign": {"agree": 2, "disagree": 0}, "on_each_pair's_order": {"agree": 1, "disagree": 0}, "mean_difference": -0.045, "mean_absolute_difference_as_percent_of_the_mean_size": 2.0, "mean_absolute_difference_in_changes_between_members_as_percent_of_their_mean_size": 18.7}, "rev-vdW-DF2 against r²SCAN+rVV10": {"on_each_member's_sign": {"agree": 2, "disagree": 0}, "on_each_pair's_order": {"agree": 1, "disagree": 0}, "mean_difference": -0.19, "mean_absolute_difference_as_percent_of_the_mean_size": 8.6, "mean_absolute_difference_in_changes_between_members_as_percent_of_their_mean_size": 12.5}, "ωB97M-V against r²SCAN+rVV10": {"on_each_member's_sign": {"agree": 2, "disagree": 0}, "on_each_pair's_order": {"agree": 0, "disagree": 0, "too_close_to_tell": 1}, "mean_difference": -0.09, "mean_absolute_difference_as_percent_of_the_mean_size": 4.1, "mean_absolute_difference_in_changes_between_members_as_percent_of_their_mean_size": 87.5}, "RPBE against r²SCAN+rVV10": {"on_each_member's_sign": {"agree": 2, "disagree": 0}, "on_each_pair's_order": {"agree": 1, "disagree": 0}, "mean_difference": -1.12, "mean_absolute_difference_as_percent_of_the_mean_size": 50.7, "mean_absolute_difference_in_changes_between_members_as_percent_of_their_mean_size": 68.8}}}]}